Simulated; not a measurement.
{"material": "amorphous SiO₂/largely crystalline HfO₂ with an oxide layer of 50% Al and 50% Dy, at 3.6×10¹⁴ cations/cm²", "family": "thinner and thicker dipole layers between amorphous silica and largely crystalline hafnia", "design": {"dopant": "Al", "codopant": "Dy", "share": 50, "cations": 4}, "added_cations_1e14_per_cm2": {"Al": 1.81, "Dy": 1.81}, "method": "Learned potentials made this structure. NEP89 quenched the two films, and PET-MAD relaxed them, and then, with every mass set to 25 u, melted the middle of the stack at 5000 K, held it at 3200 K for 4.5 ps, cooled it to 1400 K in 9 ps and then to 100 K, and relaxed it. r²SCAN in our DFT code at 500 eV (PAW, Γ point, dipole correction) then relaxed it for up to 12 steps, towards 0.12 eV/Å. Atoms tagged 0 stayed where the potentials put them, and those tagged 2 moved as one body. The undoped stacks' and crystalline oxides' values were calculated beforehand in our DFT code, with the same PAW files. A threshold shift is the vacuum step of a blank, which is the same stack with a layer of HfO₂, less this stack's. The learned potential is poor for open 4f shells, so it melted Y in place of Dy, and only the DFT relaxation tells the two apart. There Dy is trivalent, with its 4f electrons held in the core, so their levels are left out of the gap. The blank's layer has as many cations as this one. What HSE06 adds to the blank is taken from a blank with eight. No cell was tested for whether bonds still join the silica to the hafnia.", "check_against_measurements": "At this dose the method failed its check. With La, Al and Y, mean shifts from the blank were 0.165 V off, where predicting no shift gives 0.166, though the three came out in the measured order. From the stack with no layer, which wasn't the check's zero, they were 0.05 V off. The measured values were interpolated or scaled from other doses, and the other elements and quantities are unchecked at this one. Measured with Al alone, in other stacks: +40 mV for each 10¹⁴/cm² (Suarez-Segovia et al., IEEE Electron Device Letters), and +0.12 V for 0.56 nm of its oxide (Zheng et al., IEEE Transactions on Electron Devices, 2022). Measured with Dy alone, in other stacks: about −0.25 V from a 1 nm cap, of which an unknown share reached the interface (Van Elshocht et al., Journal of Vacuum Science and Technology B 27, 209, 2009).", "limits": "There is no silicon channel, gate metal or fixed charge, and the layer was put at the interface by hand. The potentials have no explicit long-range electrostatics. PET-MAD's energies favour large dipoles more than r²SCAN's do, so it probably exaggerates differences between layers. The slab's free faces can set its gap. The melt's height is fixed by an assumed volume for each oxide, which the added thickness mostly repeats.", "note": "This is one small glass. Its step scatters from glass to glass by 0.6 to 1.2 V, depending on the layer, so only the mean of many is a prediction. A state's shares are as our DFT code divides it among the atoms, and another division would give other shares.", "caution": "Some of these results are doubtful; see the notes after them.", "zero_of_the_shifts": "The blank only adds HfO₂ to HfO₂, which should shift nothing, yet its vacuum step lies 0.21 ± 0.05 V from that of the stack with no layer, for an unknown cause. So the zero of these shifts is unsure by about that much, and those from the blank were mostly more negative than the measured ones. This layer's mean shift is negative from the blank and positive from the stack with no layer, so the calculation doesn't show which way it moves a threshold.", "threshold_shift_of_all_cells_V": {"mean": -0.112, "standard_error": 0.088, "cells": 124, "mean_from_the_stack_with_no_layer": 0.103}, "r2SCAN": {"vacuum_step_hafnia_less_silica_eV": -0.846, "slab_gap_eV": 4.132, "highest_filled_state_shares": {"O": 0.94, "Si": 0.0, "Hf": 0.01, "Dy": 0.0, "Al": 0.04}, "lowest_empty_state_shares": {"O": 0.55, "Si": 0.06, "Hf": 0.35, "Dy": 0.02, "Al": 0.02}, "threshold_shift_V": -0.153, "largest_force_left_eV_per_angstrom": 0.061, "dopants": {"Al": {"effective_coordination_number": 4.06, "oxygen_bond_angstrom": 1.795, "share_of_its_oxygens_on_Si": 0.38, "share_of_its_oxygens_on_Hf": 0.75}, "Dy": {"effective_coordination_number": 5.19, "oxygen_bond_angstrom": 2.236, "share_of_its_oxygens_on_Si": 0.45, "share_of_its_oxygens_on_Hf": 0.64}}, "Si_O_Si_bridges": 39, "oxygens_on_one_Si": 18, "O_O_bonds": 0}, "structure_from_the_learned_potentials": {"cell_angstrom": [10.5, 10.5, 28.0], "elements": "O O Si O O O O Si Si O O Si O O O Si O O Si Si Si O O Si O O O Si O O Si Si O O O O O Si Si O O O Si Si O O Si O O Si O O O O O O O O O Si O Si Si O O O O Si Si O O Si O Hf O Hf O Hf Hf O O Hf Hf O O O O Hf O O O O O O O Hf O Hf O Hf O Hf O O Hf O O Hf O O O Hf O Hf O O O O O Hf O O O Hf O O O O Hf Hf O Hf Hf Hf O O O Hf O O O O O Hf O O Dy Al O O O O Al Dy", "tags": "0111010001010011100100100000110011000100101011101110101000011010111101111122111211212222112221121111121221112222222211111211121212211212222112221111111111", "positions_angstrom": [[2.293, 9.936, 7.348], [7.722, 0.602, 10.126], [3.63, 7.777, 13.458], [2.684, 5.033, 11.248], [10.026, 10.475, 7.554], [10.154, 0.166, 10.727], [7.614, 9.796, 6.245], [3.198, 8.731, 6.754], [0.568, 2.601, 8.822], [4.363, 1.588, 12.721], [9.346, 1.275, 5.457], [3.874, 1.336, 11.204], [1.461, 1.271, 8.829], [9.196, 4.045, 5.588], [3.87, 3.67, 14.38], [6.712, 6.183, 9.974], [4.828, 8.486, 12.605], [6.15, 9.936, 8.4], [1.002, 10.329, 8.248], [8.028, 4.289, 15.162], [3.392, 6.002, 7.63], [3.493, 7.612, 7.907], [1.258, 5.287, 16.374], [0.441, 7.893, 5.954], [5.853, 1.203, 6.439], [0.282, 7.858, 7.596], [1.754, 5.787, 7.697], [6.083, 5.442, 6.896], [6.573, 6.545, 13.01], [5.01, 0.377, 10.563], [0.398, 6.431, 8.406], [9.341, 2.633, 6.378], [6.437, 7.709, 10.633], [3.781, 2.802, 10.472], [2.081, 8.043, 5.682], [0.166, 2.857, 7.28], [4.703, 9.292, 6.272], [3.016, 4.107, 9.895], [6.062, 10.117, 6.784], [10.09, 9.16, 5.373], [3.892, 1.426, 16.409], [6.029, 2.026, 8.9], [9.631, 6.726, 11.07], [9.2, 10.286, 6.148], [1.306, 9.372, 9.598], [1.507, 3.756, 9.417], [1.752, 5.899, 12.283], [9.614, 5.577, 7.81], [8.788, 1.344, 12.316], [3.128, 2.578, 17.356], [9.727, 2.499, 9.804], [6.267, 6.156, 8.339], [0.847, 9.624, 12.548], [4.55, 5.86, 6.429], [3.092, 8.638, 14.67], [10.116, 6.56, 5.442], [7.469, 5.895, 6.123], [5.995, 3.833, 6.9], [8.076, 2.392, 7.357], [6.232, 0.568, 9.54], [9.578, 0.198, 14.7], [9.087, 5.544, 6.234], [9.039, 1.334, 10.722], [3.85, 4.76, 8.6], [1.753, 5.308, 13.838], [0.068, 5.894, 12.252], [5.875, 5.083, 10.787], [1.179, 10.115, 11.05], [6.465, 2.39, 7.382], [9.556, 3.592, 15.081], [0.359, 6.63, 9.971], [6.325, 7.976, 12.232], [6.26, 4.421, 19.002], [8.098, 0.484, 18.452], [4.618, 0.505, 20.618], [8.11, 1.766, 22.197], [3.843, 6.558, 16.877], [0.027, 5.789, 14.838], [3.186, 5.249, 15.483], [6.356, 2.918, 22.626], [7.436, 8.801, 13.204], [9.374, 9.936, 12.857], [9.856, 4.352, 21.094], [8.129, 9.364, 17.226], [4.617, 5.754, 20.612], [9.863, 0.476, 22.571], [1.106, 0.51, 20.613], [4.612, 7.014, 22.194], [9.652, 1.453, 17.518], [1.269, 7.644, 17.926], [9.865, 8.167, 22.624], [8.113, 8.482, 20.81], [4.614, 8.481, 20.805], [4.956, 9.411, 17.138], [6.866, 3.803, 14.208], [4.61, 1.767, 22.197], [1.052, 10.105, 16.764], [4.685, 5.542, 18.475], [3.257, 1.932, 18.812], [7.971, 5.504, 18.409], [4.17, 6.283, 13.998], [1.107, 1.767, 22.195], [1.515, 2.386, 17.108], [1.106, 3.234, 20.804], [1.109, 7.018, 22.19], [2.746, 4.987, 19.008], [9.823, 4.578, 18.976], [3.43, 1.783, 14.441], [6.366, 0.476, 22.568], [4.609, 3.228, 20.802], [2.859, 5.725, 22.556], [9.862, 9.604, 21.097], [8.105, 5.76, 20.613], [2.858, 4.348, 21.091], [8.107, 3.233, 20.806], [1.101, 5.758, 20.61], [1.532, 1.819, 14.417], [6.324, 6.891, 18.327], [10.371, 7.66, 15.282], [0.912, 5.771, 18.45], [3.895, 3.98, 17.02], [2.86, 8.164, 22.622], [6.429, 9.677, 19.061], [10.42, 1.72, 15.616], [7.712, 4.512, 16.714], [6.36, 5.725, 22.57], [9.395, 6.814, 17.81], [6.36, 8.166, 22.627], [4.85, 0.454, 18.443], [6.365, 9.6, 21.099], [8.118, 0.509, 20.615], [1.173, 0.665, 18.479], [10.059, 8.597, 17.105], [6.358, 4.351, 21.096], [6.698, 7.656, 15.82], [9.857, 2.918, 22.624], [2.86, 0.475, 22.564], [8.111, 7.014, 22.198], [2.859, 2.916, 22.622], [2.809, 9.916, 18.855], [10.039, 9.848, 18.968], [1.112, 8.484, 20.8], [9.856, 5.726, 22.566], [2.863, 9.6, 21.097], [6.473, 1.52, 18.045], [8.507, 5.829, 14.591], [5.428, 4.634, 12.854], [7.431, 7.286, 14.39], [2.434, 0.632, 11.23], [8.344, 6.006, 10.359], [2.446, 7.349, 12.372], [9.315, 8.131, 11.692], [6.485, 8.447, 17.357], [2.945, 8.676, 16.825]]}, "structure_after_r2SCAN": {"cell_angstrom": [10.5, 10.5, 28.0], "elements": "O O Si O O O O Si Si O O Si O O O Si O O Si Si Si O O Si O O O Si O O Si Si O O O O O Si Si O O O Si Si O O Si O O Si O O O O O O O O O Si O Si Si O O O O Si Si O O Si O Hf O Hf O Hf Hf O O Hf Hf O O O O Hf O O O O O O O Hf O Hf O Hf O Hf O O Hf O O Hf O O O Hf O Hf O O O O O Hf O O O Hf O O O O Hf Hf O Hf Hf Hf O O O Hf O O O O O Hf O O Dy Al O O O O Al Dy", "tags": "0111010001010011100100100000110011000100101011101110101000011010111101111122111211212222112221121111121221112222222211111211121212211212222112221111111111", "positions_angstrom": [[2.293, 9.936, 7.348], [7.704, 0.614, 10.162], [3.525, 7.781, 13.29], [2.686, 4.975, 11.218], [10.026, 10.475, 7.554], [10.136, 0.145, 10.678], [7.614, 9.796, 6.245], [3.198, 8.731, 6.754], [0.568, 2.601, 8.822], [4.372, 1.648, 12.628], [9.346, 1.275, 5.457], [3.85, 1.304, 11.144], [1.461, 1.271, 8.829], [9.196, 4.045, 5.588], [3.734, 3.678, 14.272], [6.678, 6.148, 9.956], [4.726, 8.492, 12.445], [6.15, 9.936, 8.4], [1.002, 10.329, 8.248], [7.942, 4.25, 14.976], [3.392, 6.002, 7.63], [3.493, 7.612, 7.907], [1.114, 5.336, 16.191], [0.441, 7.893, 5.954], [5.853, 1.203, 6.439], [0.282, 7.858, 7.596], [1.754, 5.787, 7.697], [6.083, 5.442, 6.896], [6.438, 6.541, 12.914], [4.984, 0.338, 10.521], [0.398, 6.431, 8.406], [9.341, 2.633, 6.378], [6.396, 7.684, 10.551], [3.726, 2.732, 10.36], [2.081, 8.043, 5.682], [0.166, 2.857, 7.28], [4.703, 9.292, 6.272], [3.004, 4.078, 9.854], [6.062, 10.117, 6.784], [10.09, 9.16, 5.373], [3.751, 1.459, 16.263], [6.029, 2.026, 8.9], [9.573, 6.678, 11.031], [9.2, 10.286, 6.148], [1.298, 9.356, 9.58], [1.486, 3.778, 9.385], [1.697, 5.869, 12.17], [9.614, 5.577, 7.81], [8.823, 1.341, 12.324], [2.98, 2.627, 17.194], [9.734, 2.497, 9.809], [6.267, 6.156, 8.339], [0.786, 9.564, 12.512], [4.55, 5.86, 6.429], [2.958, 8.69, 14.452], [10.116, 6.56, 5.442], [7.469, 5.895, 6.123], [5.995, 3.833, 6.9], [8.076, 2.392, 7.357], [6.23, 0.567, 9.539], [9.488, 0.059, 14.667], [9.087, 5.544, 6.234], [9.045, 1.335, 10.728], [3.85, 4.76, 8.6], [1.688, 5.305, 13.717], [-0.003, 5.823, 12.19], [5.822, 5.037, 10.722], [1.147, 10.082, 11.037], [6.465, 2.39, 7.382], [9.475, 3.574, 14.896], [0.34, 6.618, 9.968], [6.229, 7.97, 12.136], [6.118, 4.48, 18.776], [7.944, 0.551, 18.238], [4.46, 0.552, 20.394], [7.952, 1.814, 21.973], [3.694, 6.633, 16.697], [-0.102, 5.752, 14.621], [3.054, 5.282, 15.354], [6.198, 2.965, 22.402], [7.343, 8.785, 13.094], [9.315, 9.872, 12.814], [9.698, 4.399, 20.87], [7.96, 9.461, 16.994], [4.459, 5.802, 20.388], [9.705, 0.523, 22.347], [0.948, 0.557, 20.389], [4.454, 7.061, 21.97], [9.511, 1.516, 17.329], [1.09, 7.724, 17.635], [9.707, 8.214, 22.4], [7.955, 8.53, 20.586], [4.457, 8.528, 20.581], [4.822, 9.458, 16.903], [6.772, 3.722, 14.051], [4.453, 1.814, 21.973], [0.914, 10.208, 16.527], [4.547, 5.604, 18.284], [3.094, 1.974, 18.644], [7.827, 5.584, 18.194], [4.051, 6.306, 13.86], [0.949, 1.814, 21.971], [1.377, 2.438, 16.91], [0.949, 3.281, 20.58], [0.951, 7.065, 21.966], [2.578, 5.056, 18.787], [9.674, 4.662, 18.75], [3.335, 1.792, 14.294], [6.208, 0.524, 22.344], [4.452, 3.276, 20.578], [2.701, 5.772, 22.332], [9.705, 9.651, 20.873], [7.948, 5.807, 20.389], [2.7, 4.395, 20.867], [7.949, 3.28, 20.582], [0.943, 5.805, 20.386], [1.437, 1.81, 14.23], [6.166, 6.963, 18.162], [10.134, 7.638, 15.025], [0.75, 5.864, 18.242], [3.771, 4.014, 16.867], [2.702, 8.212, 22.398], [6.279, 9.718, 18.833], [10.343, 1.668, 15.453], [7.628, 4.545, 16.516], [6.202, 5.772, 22.346], [9.221, 6.937, 17.635], [6.202, 8.214, 22.403], [4.702, 0.498, 18.221], [6.208, 9.647, 20.875], [7.96, 0.556, 20.391], [1.031, 0.706, 18.284], [9.878, 8.677, 16.819], [6.2, 4.399, 20.872], [6.652, 7.62, 15.697], [9.7, 2.966, 22.4], [2.702, 0.522, 22.34], [7.954, 7.062, 21.974], [2.701, 2.963, 22.398], [2.657, 9.949, 18.629], [9.887, 9.895, 18.733], [0.954, 8.531, 20.576], [9.698, 5.773, 22.342], [2.705, 9.647, 20.873], [6.312, 1.578, 17.852], [8.387, 5.766, 14.361], [5.313, 4.611, 12.778], [7.368, 7.257, 14.259], [2.42, 0.577, 11.249], [8.302, 5.947, 10.326], [2.353, 7.336, 12.194], [9.259, 8.079, 11.648], [6.345, 8.502, 17.174], [2.795, 8.737, 16.605]]}, "notes_on_the_results": {"known_limit": "Where our DFT code holds a lanthanide's 4f shell in the core, it uses pslibrary's PAW files with an added f projector. That projector was set by agreement with VASP, so a repeat in VASP isn't wholly independent. "}, "run_times": ["melt and quench of 2 cells with the learned potential PET-MAD, 64 runs (154 atoms): 1,965 to 4,939 s each on 4 vCPUs (AMD EPYC, Intel Xeon).", "r²SCAN relaxation in our DFT code, 126 runs (154 atoms): 100 to 594 s each on 16 vCPUs (AMD EPYC, Intel Xeon).", "HSE06 single point in our DFT code, 4 runs (154 atoms): 413 to 609 s each on 16 vCPUs (AMD EPYC)."]}